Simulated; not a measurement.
{"formula": "InGaO3", "space_group": "R-3", "property": "point defect", "of": {"defect": "Mg on In's site"}, "method": {"name": "r²SCAN supercell at one k-point, searched from several starting structures in PBEsol, relaxed in VASP, given its energies by single points in our DFT code, corrected for its size, and set against HSE06's band edges", "program": "VASP 6.6.1 for the supercells' structures, with our DFT code for their energies, our DFT code for the band edges and the permittivity, and pydefect 0.10.1 for the correction", "known_error": "Twenty-four acceptors' levels were 0.26 eV from measured ones on average, and mostly too deep, and localised holes were up to 0.8 eV too deep; formation energies were 0.5 eV off for Schottky and Frenkel pairs, nearly all in halides, and a like calculation of neutral oxygen vacancies was 0.8 eV off. All those tests but the oxygen vacancies' had VASP's energies for the supercells, and not our DFT code's. The cells weren't relaxed again in our DFT code, which would usually change the energies only slightly. A capture's relaxation and emission peak are more sensitive to that."}, "notes": ["Charges from +3 to −1 were calculated, in a supercell of 80 atoms whose images lie 10.5 Å apart. There, at one mean-value k-point, away from Γ, VASP relaxed 13 defect structures with PBEsol, and then, with r²SCAN, the best at each charge that the defect held. A relaxation stops, often at its first step in the second functional, once it is predicted to gain under 4 meV more in the first or 8 meV in the second, and that gain is counted. One that runs out of steps may have up to 50 meV left. The size correction (after Kumagai and Oba) uses a static permittivity of 12.1 to 16.2 by axis.", "This Mg has no valence electron left to give once the defect's charge is −1, so at +1 the further holes are on the host's atoms, some of which may have formed a new bond. Only the nearest neighbours are listed, so longer bonds may be left out. HSE06 often makes so wide a gap too narrow, by a few tenths of an eV or, in the widest, by over 2 eV, so levels may lie further from one edge or both than is given, and one just inside the true gap may be missed. The edges' error also passes into the formation energies of charged states, and of those with a shallow or localised carrier.", "The remaining notes are on the crystal's structure and ground state.", "The gap of an oxide of Zn, Cd, In or tetravalent Sn in r²SCAN is often half the real one."], "caution": "Some of these results are doubtful; see the notes after them.", "values": {"host_band_gap_eV": 3.42, "stable_charges": [1, 0, -1], "transition_levels": [{"charges": "+1/0", "above_valence_band_eV": null, "below_conduction_band_eV": null}, {"charges": "0/-1", "above_valence_band_eV": 1.12, "below_conduction_band_eV": 2.29, "kind": "hole localised at the defect"}], "formation_energy_with_fermi_level_at_valence_band_top_eV": {"+1": null, "0": 1.98, "-1": 3.1}, "formation_energy_with_fermi_level_in_mid_gap_eV": 1.4, "growth_for_these_energies": {"favours_the_defect": "most", "chemical_potentials_from_elements_at_0_K_eV": {"Mg": -5.21, "In": -2.98}, "in_equilibrium_with": ["the phases into which the crystal would decompose, in its place", "O₂ gas at 1000 K and 1 bar", "solid In₂O₃ from the Materials Project", "solid MgGa₂O₄ from OQMD"]}, "unpaired_electrons": {"+1": null, "0": 1, "-1": 0}, "capture_of_a_carrier": {"charge_before": 0, "captures": "electron", "zero_phonon_line_eV": 2.29, "relaxation_energy_eV": 1.35, "mean_phonon_energy_meV": 45, "huang_rhys_factor": 29.9, "classical_barrier_to_nonradiative_capture_eV": 0.16, "emission_peak_if_radiative_eV": 0.94, "emission_width_at_300_K_eV": 0.7}}, "structure": {"cell": {"a": 5.226, "c": 14.113}, "sites": [["In", "6c", 0, 0, 0.1382], ["Ga", "6c", 0, 0, 0.3504], ["O", "18f", 0.0223, 0.3797, 0.9216]], "relaxed_in": "r²SCAN", "starting_structure": "a calculated one from the Alexandria database"}, "ground_state": {"method": "r²SCAN", "program": "our DFT code", "energy_above_hull_meV_per_atom": 44, "magnetic_order": "none"}, "notes_on_the_results": {"notes": ["Aligned by the mean electrostatic potential, HSE06's valence-band top lies 0.77 eV below r²SCAN's, and its conduction-band bottom 0.21 eV above r²SCAN's, whose gap is 2.44 eV with the supercell's settings. Unless it is said below, a deep level stays put while those edges move, so its depth changes by that edge's shift.", "The formation energies and levels are from single points in our DFT code with r²SCAN, at the same k-point, on the structures that VASP relaxed: the perfect cell's and the defect's at charges of +2, +1, 0 and −1, and also as the trapped hole distorts it. The elements' energies are our DFT code's too, as the chemical potentials are. The structures, the spins, the orbitals that decide which states count and the relaxation that follows a capture are VASP's. So are r²SCAN's own gap and band edges above, and the energy by which the perfect crystal traps a carrier, which therefore compares only roughly with the energies here.", "The level (+1/0) isn't settled, since if the localised hole comes out too deep, it comes out too near the valence band. At the level (0/−1) the hole is localised on a single O (one with 2 Ga, 1 In and 1 Mg neighbours). Its energy is taken from the orbital that it empties, in the distorted cell with that orbital filled, since r²SCAN would spread it out, and moves with the valence-band top from r²SCAN to HSE06.", "At a charge of −1, it has 6 O at 2.05 to 2.23 Å, where In had 6 O at 2.11 to 2.27 Å. At a charge of +1, it has 6 O at 2.02 to 2.22 Å, where In had 6 O at 2.11 to 2.27 Å, and one O atom has moved 0.9 Å off its site. At a charge of 0 the defect has the localised hole. 71% of its orbital is on one O, with 12% on another O nearby. The first O's 2 bonds to Ga, of 1.94 to 2.04 Å, lengthen by between 0.05 and 0.55 Å, its bond to Mg, of 2.05 Å, shortens by 0.01 Å, and its bond to In, of 2.23 Å, lengthens by 0.06 Å. The O moves 0.36 Å relative to those neighbours.", "These energies put the crystal 42 meV per atom above its competing phases of other formulas, so it is taken as level with them, which narrows the chemical potentials' range or fixes them.", "At a charge of 0 the defect can capture an electron from the conduction-band bottom, which frees 2.29 eV. The atoms then move, by 3.1 amu^½ Å in mass-weighted distance, and give 1.35 eV to phonons, so the emission peaks at 0.94 eV. Of that relaxation, 0.34 eV is the correction for the cell's size, mostly for the ions' polarisation beyond it. The motion and its forces are only those within the cell. By the forces that set off that motion, the phonons' mean energy is 45 meV, and so the Huang–Rhys factor is 30. That makes the band 0.58 eV wide at half its height in the cold, and 0.70 eV at 300 K. The two states' parabolas cross 0.16 eV up, which is the classical barrier to capture without light. Any error in HSE06's gap passes into these energies. Stiff modes rule the phonons' mean energy, so the Huang–Rhys factor is a lower bound. In our tests in GaN, this method's emission peaks were 0.15 to 0.9 eV too low.", "By this method a hole also traps itself in the perfect crystal, by 0.46 eV, so no more than the rest of its depth binds it to the defect.", "O₂ is taken as no richer than at 1000 K and 1 bar, and all else is at 0 K. With the Fermi level less than 0.31 eV below the conduction-band bottom its energy is below zero, so it would form until it had pushed the Fermi level back.", "With two or more holes, this defect may have a lower structure than the search found, since two O atoms can then bond, and not every pair was tried. So the values that this is likeliest to change aren't given, and the others are for the structures that were found.", "The remaining notes are on the crystal's structure and ground state.", "The crystal lies 44 meV per atom above another structure of this formula, a measured one (COD 4031807) in space group P6_3/mmc."]}, "run_times": {"this_property": ["Our DFT code, r²SCAN single point, 7 runs: from 7 s (10 atoms, 98 k-points) to 1.9 min (80 atoms, 1 k-point, spin-polarised, charged cell) on 4 vCPUs, summing to 7.5 min.", "Our DFT code, HSE06 single point with band energies (10 atoms, 98 k-points, bands at 3 k-points): 50 s on 16 vCPUs (AMD EPYC).", "Our DFT code, r²SCAN single point with band energies, 2 runs (10 atoms, 196 k-points): 9 s (bands at 4 k-points) and 15 s (bands at 18 k-points) on 4 vCPUs.", "Our DFT code, r²SCAN DFPT Γ-point phonons, permittivity and Born charges with their ground state (10 atoms, 5×5×5 k-mesh, further k-points of its own for the field's response): 31 s on 16 vCPUs (AMD EPYC).", "pydefect, finite-size charge corrections, 21 runs: 2 to 3 s each on 4 vCPUs, summing to 46 s.", "Its runs, timed or not, include those on the perfect crystal, and any on an element, but not those behind its hull of competing phases."]}}